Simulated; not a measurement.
{"formula": "VW2Ir3", "space_group": "Pmmm", "property": "Mössbauer parameters", "of": {"nucleus": "193Ir"}, "method": {"name": "r²SCAN", "program": "dft", "known_error": "These runs use's own PAW data, which differ from the ground state's."}, "notes": ["Spin–orbit coupling is left out, which can move the gradients at and beside W and Ir. In our tests it moved some heavy elements' by next to nothing, and Bi's in Bi₂Se₃ by over half."], "caution": "Some of these results are doubtful; see the notes after them.", "structure": {"cell": {"a": 2.754, "b": 3.842, "c": 8.225}, "sites": [["V", "1a", 0, 0, 0], ["W", "2q", 0, 0, 0.329], ["Ir", "1h", 0.5, 0.5, 0.5], ["Ir", "2t", 0.5, 0.5, 0.1634]], "relaxed_in": "r²SCAN", "starting_structure": "a calculated one from the Alexandria database"}, "values": {"sites": {"Ir1": {"isomer_shift_mm_per_s": 0.85, "quadrupole_splitting_mm_per_s": -0.48, "Vzz_1e21_V_per_m2": -2.97, "asymmetry": 0.57, "Vzz_axis": "along b"}, "Ir2": {"isomer_shift_mm_per_s": 1.03, "quadrupole_splitting_mm_per_s": 0.17, "Vzz_1e21_V_per_m2": 1.08, "asymmetry": 0.45, "Vzz_axis": "along b"}}, "mean_isomer_shift_mm_per_s": 0.97}, "ground_state": {"method": "r²SCAN", "program": "dft", "energy_above_hull_meV_per_atom": 25, "magnetic_order": "none"}, "notes_on_the_results": {"notes": ["The parameters are for atoms at rest. Velocities are for the γ ray of 73 keV. The splitting has the sign of eQVzz, for the ground level's tabulated quadrupole moment Q of +751 mb (Stone, IAEA, INDC(NDS)-0833, 2021). A site's number counts its element's sites in the structure's order.", "At Ir1, a coarser mesh of k-points changes the quadrupole splitting by 0.03 mm/s.", "At Ir2, a coarser mesh of k-points changes the quadrupole splitting by 0.04 mm/s.", "By Löwdin's projections in the DFT code, Ir1's d orbitals hold 7.89 electrons, and dxy + dx²−y² − (dxz + dyz)/2 − dz² is +0.02, with z along the axis of Vzz; Ir2's d orbitals hold 7.89 electrons, and dxy + dx²−y² − (dxz + dyz)/2 − dz² is +0.02, with z along the axis of Vzz. These counts move charge from anions to cations, so they compare only between sites with like neighbours, and to about 0.03 electron. A positive imbalance makes Vzz more positive, but uneven p orbitals, which aren't counted, often outweigh it.", "The isomer shift is against Ir metal, from the density at the nucleus by a straight line that is fitted to the measured shifts of 7 sites. So few sites make the known error itself unsure, and five of them are complex ions, which we calculated in salts of our own choice."]}, "run_times": {"this_property": ["r²SCAN single point with electric field gradients (6 atoms, 4,410 k-points): 69 s on 4 vCPUs (Intel Xeon).", "r²SCAN single point with electric field gradients on a coarser k-mesh as a check (6 atoms, 2,184 k-points): 51 s on 4 vCPUs (Intel Xeon).", "r²SCAN single point (6 atoms, 990 k-points): 24 s on 4 vCPUs (AMD EPYC).", "Together these used 9.6 vCPU-minutes."]}}